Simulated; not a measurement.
{"formula": "MgCr2SnSe6", "space_group": "R3", "property": "magnetocrystalline anisotropy and orbital moments", "method": {"name": "r²SCAN with spin–orbit coupling, in the projected form, by second variation, without the spins' canting", "program": "dft", "known_error": "On insulators with first-row d³ or high-spin d⁵ ions in our tests, it missed the measured anisotropy by up to 0.35 meV per magnetic atom. On eight of those in the DFT code, second variation missed by up to 0.13 meV, which was half of that crystal's measured value, and gave the wrong sign for one with a tiny anisotropy. r²SCAN has no unique form for spins that can tilt. On 60 random magnets with small cells, in the DFT code but with older PAW data and coarser k-meshes, the spin–orbit part in its multicollinear form, which we trust less, differed from the projected form's by a median of 21%, and had the other sign for 6."}, "notes": ["The anisotropy is for 0 K, and includes the dipolar energy. We haven't tested the orbital moments against measurements.", "An element's sites are numbered as they come in the structure.", "The remaining notes are on the crystal's structure and ground state.", "With spin–orbit coupling a gap in r²SCAN is usually too narrow, so it needn't be nearer the real one than the gap without.", "r²SCAN can choose the wrong magnetic order, or give one to a crystal that really has none."], "caution": "Some of these results are doubtful; see the notes after them.", "values": {"anisotropy_constant_MJ_per_m3": -0.021, "anisotropy_energy_meV_per_magnetic_atom": -0.015, "easy_plane_at_right_angles_to": "c", "direction_is_clear_of_the_known_error": false, "spin_magnetisation_T": 0.32, "orbital_moments_μB": {"spins along c": {"Cr1": -0.003, "Cr2": -0.008, "Se1": 0.006, "Se2": 0.003}, "spins along a": {"Cr1": -0.004, "Cr2": 0.0, "Se1": 0.004, "Se2": 0.004}}}, "structure": {"cell": {"a": 6.59, "c": 17.684}, "sites": [["Mg", "3a", 0, 0, 0], ["Cr", "3a", 0, 0, 0.2018], ["Cr", "3a", 0, 0, 0.7013], ["Sn", "3a", 0, 0, 0.5048], ["Se", "9b", 0.0403, 0.3481, 0.2746], ["Se", "9b", 0.0426, 0.6879, 0.7731]], "relaxed_in": "r²SCAN", "starting_structure": "a calculated one from the Alexandria database"}, "ground_state": {"method": "r²SCAN", "program": "dft", "energy_above_hull_meV_per_atom": 82, "magnetic_order": "ferromagnetic"}, "notes_on_the_results": {"notes": ["Spin–orbit coupling is added to the collinear state by second variation. In r²SCAN the spin moments within atomic spheres are Cr1 2.90, Cr2 2.96, Sn 0.03, Se1 −0.08, Se2 −0.06 μB. Without spin–orbit coupling, and on a rough k-mesh, the gap is about 0.7 eV.", "The spins come out lying in the plane at right angles to c. Along c they cost 0.0146 meV per magnetic atom more, so K = −0.021 MJ/m³, to within about 0.050 from the k-points and their smearing. K is too near its error, so which direction is easier isn't settled.", "In meV per magnetic atom, the energy along a less that along c is made of −0.0161 from spin–orbit coupling in second variation and +0.0014 from the dipolar fields between the atoms (without a sample's shape). Half the change in each element's spin–orbit energy is Mg +0.0001, Cr +0.0216, Sn −0.0009, Se −0.0353. That splits what two elements cause together equally between them, and would add up to the first part if second order were exact.", "Orbital moments are means over a site's atoms, projected on orthogonalised (Löwdin) atomic orbitals, in second variation, and positive where parallel to the atom's spin.", "The anisotropy field 2|K|/M would be 0.168 T, but no field, magnetic hardness or energy product is given as a value, since K's sign isn't settled.", "The dipolar part is summed over the spin density of the run without spin–orbit coupling. It leaves out each atom's field on itself, taking an atom to be all the points that lie nearest to it. With touching spheres as the atoms, it would be +0.0017 meV per magnetic atom, in place of +0.0014.", "In its projected form, r²SCAN sees the spin density only along the direction that is being tested, so a tilt of the spins away from that direction has no exchange field. Symmetry lets the spins cant when they lie along some of these directions. The projected form leaves out the energy of that canting, which can exceed the whole anisotropy, and reverse its sign. Second variation in the multicollinear form, which includes canting but can also give an ion a false anisotropy, above all one of spin ½, would make the whole energy along a less that along c −0.122 meV per magnetic atom, in place of −0.015.", "The finest k-mesh has 512 points, with a smearing of 0.05 eV. The directions are compared by their free energies at that smearing. The PAW data and the cutoff, of 528 eV, are the defaults of the DFT code.", "The remaining notes are on the crystal's structure and ground state.", "Without a U, the gap in r²SCAN of a compound with moments on an open d shell can be several times too narrow."]}, "run_times": {"this_property": ["r²SCAN single point (10 atoms, 4×4×4 k-mesh, spin-polarised): 27 s on 4 vCPUs (Intel Xeon).", "NumPy and SciPy, dipolar sum over the spin density: 9 s on 4 vCPUs (Intel Xeon).", "r²SCAN single point with force-theorem magnetic anisotropy, continued from the converged state, 2 runs (10 atoms, 4×4×4 k-mesh, 8×8×8 k-mesh for the non-self-consistent bands, spin-polarised): 3.3 to 5.8 min each on 4 vCPUs (Intel Xeon).", "Together these used 39 vCPU-minutes."]}}